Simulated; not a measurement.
{"subject": "A step of wet etching: the Si–N bond of Si(OPO(OH)₂)(OH)₂–NHSiH₃, attacked in water by HF, with 3 further water molecules", "context": "The cluster is a free molecule that stands for one site of nitride in phosphoric acid, with no lattice to hold it. The etchant is met in dilute HF. Clusters and etchants are crossed systematically, so this needn't be a workable etch, and one step's rate isn't a film's etch rate.", "cluster_smiles": "O=P(O)(O)O[Si:1](O)(O)[NH:2][SiH3]", "etchant_smiles": "[FH:3]", "numbered_atoms": "1 is the centre, 2 leaves it, and 3 or an atom like it attacks. Protons on N, O, S and halogens are free to move, so the names are of the starting forms.", "total_charge": 0, "method": {"search": "A learned potential (OrbMol-v2), with a correction for the solvent that we fitted to DFT, searched at random for the complexes, intermediates and saddles, with protons passing directly or by way of the other molecules. It kept only paths on which the named etchant breaks the named bond, though a water may bind the centre too, and which leave the cluster's other bonds whole. So an attack by another of the molecules, on another bond or on a capping group may be faster. Most of that search ran on a quicker network that we taught to copy the potential, which then refined the lowest. All structures are closed shells, so no path by way of radicals, or of the solid's own electrons and holes, was searched.", "structures_and_vibrations": "B3LYP-D4 in PySCF, in a C-PCM continuum of water with SMD's radii (but at least 2 Å for metals), then converged the lowest candidates, followed each saddle downhill to both its ends by relaxations in short steps, and gave the vibrations, by differences of its forces. Its basis is def2-SVP on H to F, and def2-TZVP on heavier atoms without the main groups' f functions, with diffuse functions on N, chalcogens and halogens. Every structure, vibration and energy here is from DFT or beyond. ", "energies": "Final energies are single points by PySCF, in the def2-TZVPD basis with density fitting, in SMD's continuum of water at 25 °C, with SMD18's radii for Br and I and at least 2 Å for each metal. Elements past Kr have def2's scalar-relativistic core potentials, and there is no other relativity, no spin–orbit coupling and no counterpoise correction. The second continuum is C-PCM, with 1.2 times the van der Waals radii (1.32 Å for H, and at least 2.4 Å for metals) and no surface tensions. The values in a vacuum are on the same structures. There most ions with two or more negative charges don't bind their last electrons, which only the basis holds in. CCSD(T) is a composite estimate of its basis limit in a vacuum, with ωB97M-V's solvation energy added: Hartree–Fock in quadruple zeta, MP2's correlation extrapolated from triple and quadruple zeta (both by PySCF), and Psi4's DLPNO-CCSD(T) less its local MP2 in triple zeta, with its normal cut-offs, but for a tight one on pairs and looser ones on triples. The bases are jun-cc-pV(n+d)Z for H, B to F and Al to Cl, cc-pwCVnZ for the d block, and aug-cc-pwCVnZ less its highest diffuse shell for the heavier p block, with core potentials from Cu on. The d block's outer cores and the heavier p block's d shells are correlated, and other cores are frozen. On 14 small reactions of ours, the local approximation was 0.014 eV (0.6% of their mean size) from canonical CCSD(T) on average, and at most 0.04 eV (3%), and bound every complex a little too weakly.", "charges_and_bond_orders": "Charges, Wiberg's bond orders (both in intrinsic atomic orbitals) and frontier levels are ωB97M-V's in SMD. Atoms are numbered by their lines in that point's own structure, and angles are in degrees.", "free_energies": "A free energy adds to each method's energy the zero-point and thermal terms of a rigid rotor and harmonic oscillator, with Grimme's free-rotor entropy for soft modes, at 1 mol/L. Each state is the lowest arrangement that was found for it, with no symmetry number or entropy of conformers, so values are for one bond. Changes of conformer and of hydrogen bonds, the moves of protons away from an intermediate's centre or within the reactants' and products' complexes, and a metal's uptake of water are all taken to be fast.", "barriers_and_rates": "The barrier is the largest rise in free energy along the path, from the separate reactants, their complex, or any intermediate that is reached before that rise's top. B3LYP-D4, with estimated thermal terms, judges which minima off the path are so reached. But where such a minimum seemed deep enough to raise the barrier, and its way in lay within about 30 kJ/mol of that top, ωB97M-V at 25 °C settles it for all methods. Every method's barrier is along the path that is lowest by ωB97M-V, which needn't be its own lowest. Rates are Eyring's, with no tunnelling or recrossing. The continuum is that of pure water at 25 °C at every temperature, which is a rough stand-in for a hot or concentrated bath, and its own entropy is counted in the energy. Bringing molecules together costs a gas's entropy here, so a barrier from the separate reactants probably grows too fast with temperature, by roughly 15 kJ/mol in 100 K, and these rates give no reliable activation energy."}, "known_errors": "These calculations missed their check against measurements, in every method. On 31 measured rates of molecules in water, ωB97M-V's barriers are 13 kJ/mol (17%) off on average, which is over a hundredfold in rate. It orders 49 of 53 clearly different pairs of molecules' rates rightly, but its differences are about as far off as the measured ones are large. Against 19 etch rates of Si, Ge and their compounds, each taken as one site's barrier, it's 27 kJ/mol (30%) off, and orders only 16 of 21 clear pairs rightly, so it doesn't predict selectivities. Its 22 activation energies are 30 kJ/mol (51%) too low on average. No molecule tested an oxidation, fluoride's attack on Si, or any bond of Si or Ge but Si–O, and nothing tested HfO₂, ZrO₂, a low-k film or any III–V compound but AlN. For Si–N bonds, ωB97M-V's barriers are 38 kJ/mol (40%) too low on average against six etch rates of silicon nitride, and they wrongly make it faster than silica in dilute HF. In our own tests, three new searches in place of the one, with an earlier and less thorough way of following them up, moved 102 barriers by 4 kJ/mol (6%) on average, 13 of them by over 10, and by at most 26. Converging and vibrating the structures again in a triple-zeta basis on every atom moved 21 smaller cases' barriers by 1.2 kJ/mol (1.4%) on average, and by at most 4. The forces leave out the grid's response. Adding it, on a finer grid, moved 34 structures' free energies by 0.3 kJ/mol on average (0.4% of a typical barrier), and by at most 3.", "separate_reactants": {"about": "The zero of every level is the cluster alone at 1 mol/L, and the etchant together with its waters at 1 mol/L, each in the continuum.", "cluster": {"centre": "Si6", "centre's_charge": 1.92, "centre's_neighbours": [{"atoms": "Si6–N9", "group": "NH(Si), which leaves", "length_ang": 1.685, "bond_order": 0.82, "charge": -1.21, "hydrogen_bonds_accepted": 0}, {"atoms": "Si6–O5", "group": "O(P)", "length_ang": 1.676, "bond_order": 0.62, "charge": -0.97, "hydrogen_bonds_accepted": 0, "angle_from_the_leaving_atom": 114}, {"atoms": "Si6–O7", "group": "OH", "length_ang": 1.639, "bond_order": 0.74, "charge": -0.89, "hydrogen_bonds_accepted": 1, "angle_from_the_leaving_atom": 113}, {"atoms": "Si6–O8", "group": "OH", "length_ang": 1.624, "bond_order": 0.79, "charge": -0.9, "hydrogen_bonds_accepted": 0, "angle_from_the_leaving_atom": 107}], "highest_filled_eV": -10.214, "lowest_empty_eV": 0.597}, "etchant_with_its_waters": {"molecules": "HF + 3 H₂O", "highest_filled_eV": -11.694}}, "mechanism": "associative: the centre takes a new group, and the bond breaks afterwards", "lowest_path_found": [{"point": "the reactants' complex", "molecules": "Si₂H₈PNO₆ + F⁻ + H₃O⁺ + 2 H₂O", "free_energy_at_25_C_kJ_per_mol": {"ωB97M-V": -9.1, "PBE0-D3(BJ)": -21.2, "r²SCAN-D4": -25.6, "LC-ωPBE-D3(BJ)": -13.8, "ωB97M-V in C-PCM": -1.8}, "energy_without_thermal_terms_by_ωB97M-V_kJ_per_mol": -64.4, "centre": "Si6", "centre's_charge": 1.91, "centre's_neighbours": [{"atoms": "Si6–N9", "group": "NH(Si), which leaves", "length_ang": 1.712, "bond_order": 0.77, "charge": -1.2, "hydrogen_bonds_accepted": 1}, {"atoms": "Si6–O5", "group": "O(P)", "length_ang": 1.66, "bond_order": 0.65, "charge": -0.97, "hydrogen_bonds_accepted": 0, "angle_from_the_leaving_atom": 113}, {"atoms": "Si6–O7", "group": "OH", "length_ang": 1.633, "bond_order": 0.77, "charge": -0.9, "hydrogen_bonds_accepted": 0, "angle_from_the_leaving_atom": 112}, {"atoms": "Si6–O8", "group": "OH", "length_ang": 1.62, "bond_order": 0.79, "charge": -0.92, "hydrogen_bonds_accepted": 0, "angle_from_the_leaving_atom": 107}], "imaginary_modes_counted_as_real_per_cm": ["10i"]}, {"point": "saddle 1", "what": "Between the two ends of its descents, Si6–F11 forms.", "unstable_mode_per_cm": "151i", "that_mode_mostly_changes": ["Si6–F11"], "free_energy_at_25_C_kJ_per_mol": {"ωB97M-V": 14.5, "PBE0-D3(BJ)": 11.3, "r²SCAN-D4": 4.2, "LC-ωPBE-D3(BJ)": 14.0, "ωB97M-V in C-PCM": 13.3}, "energy_without_thermal_terms_by_ωB97M-V_kJ_per_mol": -54.0, "centre": "Si6", "centre's_charge": 1.9, "centre's_neighbours": [{"atoms": "Si6–N9", "group": "NH₂(Si), which leaves", "length_ang": 1.834, "bond_order": 0.55, "charge": -0.96, "hydrogen_bonds_accepted": 0}, {"atoms": "Si6–O5", "group": "O(P)", "length_ang": 1.638, "bond_order": 0.68, "charge": -0.98, "hydrogen_bonds_accepted": 0, "angle_from_the_leaving_atom": 97}, {"atoms": "Si6–O7", "group": "OH", "length_ang": 1.622, "bond_order": 0.8, "charge": -0.89, "hydrogen_bonds_accepted": 0, "angle_from_the_leaving_atom": 98}, {"atoms": "Si6–O8", "group": "OH", "length_ang": 1.612, "bond_order": 0.81, "charge": -0.9, "hydrogen_bonds_accepted": 0, "angle_from_the_leaving_atom": 101}, {"atoms": "Si6–F11", "group": "F", "length_ang": 2.414, "bond_order": 0.15, "charge": -0.65, "hydrogen_bonds_accepted": 2, "angle_from_the_leaving_atom": 173}]}, {"point": "intermediate 1", "what": "an adduct", "molecules": "Si₂H₉PNO₆F + 3 H₂O", "free_energy_at_25_C_kJ_per_mol": {"ωB97M-V": -39.4, "PBE0-D3(BJ)": -39.0, "r²SCAN-D4": -44.1, "LC-ωPBE-D3(BJ)": -38.5, "ωB97M-V in C-PCM": -34.7}, "energy_without_thermal_terms_by_ωB97M-V_kJ_per_mol": -111.9, "centre": "Si6", "centre's_charge": 1.91, "centre's_neighbours": [{"atoms": "Si6–N9", "group": "NH₂(Si), which leaves", "length_ang": 1.947, "bond_order": 0.44, "charge": -0.95, "hydrogen_bonds_accepted": 0}, {"atoms": "Si6–O5", "group": "O(P)", "length_ang": 1.68, "bond_order": 0.6, "charge": -0.98, "hydrogen_bonds_accepted": 0, "angle_from_the_leaving_atom": 90}, {"atoms": "Si6–O7", "group": "OH", "length_ang": 1.659, "bond_order": 0.73, "charge": -0.9, "hydrogen_bonds_accepted": 0, "angle_from_the_leaving_atom": 86}, {"atoms": "Si6–O8", "group": "OH", "length_ang": 1.657, "bond_order": 0.74, "charge": -0.91, "hydrogen_bonds_accepted": 0, "angle_from_the_leaving_atom": 87}, {"atoms": "Si6–F11", "group": "F", "length_ang": 1.722, "bond_order": 0.5, "charge": -0.61, "hydrogen_bonds_accepted": 1, "angle_from_the_leaving_atom": 178}]}, {"point": "saddle 2", "what": "Between the two ends of its descents, Si6–N9 breaks.", "unstable_mode_per_cm": "62i", "that_mode_mostly_changes": ["Si6–N9"], "free_energy_at_25_C_kJ_per_mol": {"ωB97M-V": -26.6, "PBE0-D3(BJ)": -22.7, "r²SCAN-D4": -31.9, "LC-ωPBE-D3(BJ)": -19.1, "ωB97M-V in C-PCM": -19.5}, "energy_without_thermal_terms_by_ωB97M-V_kJ_per_mol": -91.9, "centre": "Si6", "centre's_charge": 1.98, "centre's_neighbours": [{"atoms": "Si6–N9", "group": "NH₂(Si), which leaves", "length_ang": 2.671, "bond_order": 0.12, "charge": -0.99, "hydrogen_bonds_accepted": 0}, {"atoms": "Si6–O5", "group": "O(P)", "length_ang": 1.646, "bond_order": 0.66, "charge": -0.97, "hydrogen_bonds_accepted": 0, "angle_from_the_leaving_atom": 79}, {"atoms": "Si6–O7", "group": "OH", "length_ang": 1.613, "bond_order": 0.81, "charge": -0.92, "hydrogen_bonds_accepted": 0, "angle_from_the_leaving_atom": 81}, {"atoms": "Si6–O8", "group": "OH", "length_ang": 1.625, "bond_order": 0.78, "charge": -0.89, "hydrogen_bonds_accepted": 0, "angle_from_the_leaving_atom": 77}, {"atoms": "Si6–F11", "group": "F", "length_ang": 1.642, "bond_order": 0.58, "charge": -0.59, "hydrogen_bonds_accepted": 1, "angle_from_the_leaving_atom": 177}]}, {"point": "the products' complex", "molecules": "SiH₃PO₆F⁻ + SiH₆N⁺ + 3 H₂O", "free_energy_at_25_C_kJ_per_mol": {"ωB97M-V": -72.4, "PBE0-D3(BJ)": -78.0, "r²SCAN-D4": -84.9, "LC-ωPBE-D3(BJ)": -71.3, "ωB97M-V in C-PCM": -66.8}, "energy_without_thermal_terms_by_ωB97M-V_kJ_per_mol": -143.5, "centre": "Si6", "centre's_charge": 2.0, "centre's_neighbours": [{"atoms": "Si6–N9", "group": "NH₃(Si), which leaves", "length_ang": 4.979, "bond_order": 0, "charge": -0.79, "hydrogen_bonds_accepted": 0}, {"atoms": "Si6–O5", "group": "O(P)", "length_ang": 1.638, "bond_order": 0.69, "charge": -0.99, "hydrogen_bonds_accepted": 0}, {"atoms": "Si6–O7", "group": "OH", "length_ang": 1.616, "bond_order": 0.8, "charge": -0.93, "hydrogen_bonds_accepted": 0}, {"atoms": "Si6–O8", "group": "OH", "length_ang": 1.61, "bond_order": 0.81, "charge": -0.94, "hydrogen_bonds_accepted": 0}, {"atoms": "Si6–F11", "group": "F", "length_ang": 1.605, "bond_order": 0.62, "charge": -0.58, "hydrogen_bonds_accepted": 0}]}], "barrier": {"at_25_C_kJ_per_mol": {"ωB97M-V": 23.5, "PBE0-D3(BJ)": 32.5, "r²SCAN-D4": 29.8, "LC-ωPBE-D3(BJ)": 27.8}, "range_over_the_methods_kJ_per_mol": 17.2, "that_range_as_percent_of_ωB97M-V's_barrier": 73, "by_ωB97M-V_it_runs": "from the reactants' complex to saddle 1", "its_parts_by_ωB97M-V_kJ_per_mol": {"energy_in_a_vacuum": 10.6, "the_continuum": -0.3, "zero_point_energy": 9.2, "thermal_enthalpy": -2.0, "minus_T_times_entropy": 6.0}, "the_same_rise_by_the_structures'_B3LYP-D4_kJ_per_mol": 31.5}, "rates": [{"celsius": 25, "barrier_by_ωB97M-V_kJ_per_mol": 23.5, "log10_of_the_rate_per_second_with_1_mol_per_L_of_etchant": {"ωB97M-V": 8.7, "PBE0-D3(BJ)": 7.1, "r²SCAN-D4": 7.6, "LC-ωPBE-D3(BJ)": 7.9, "ωB97M-V in C-PCM": 10.1}, "log10_of_the_dilute_rate_constant_from_the_separate_reactants_by_ωB97M-V_L_per_mol_s": "so high that the reactants' meeting would limit it"}, {"celsius": 80, "barrier_by_ωB97M-V_kJ_per_mol": 25.7, "log10_of_the_rate_per_second_with_1_mol_per_L_of_etchant": {"ωB97M-V": 9.1, "PBE0-D3(BJ)": 7.9, "r²SCAN-D4": 8.3, "LC-ωPBE-D3(BJ)": 8.6, "ωB97M-V in C-PCM": 9.2}}], "ways_into_side_wells": [{"from": "the reactants' complex", "to": "an adduct", "point": "saddle 3", "what": "Between the two ends of its descents, Si6–F11 forms and H25 moves from F11 to O12.", "unstable_mode_per_cm": "189i", "that_mode_mostly_changes": ["Si6–F11", "F11–H25"], "free_energy_at_25_C_kJ_per_mol": {"ωB97M-V": 23.8, "PBE0-D3(BJ)": 19.7, "r²SCAN-D4": 11.8, "LC-ωPBE-D3(BJ)": 24.2, "ωB97M-V in C-PCM": 29.8}, "energy_without_thermal_terms_by_ωB97M-V_kJ_per_mol": -41.8, "centre": "Si6", "centre's_charge": 1.87, "centre's_neighbours": [{"atoms": "Si6–N9", "group": "NH(Si), which leaves", "length_ang": 1.702, "bond_order": 0.8, "charge": -1.19, "hydrogen_bonds_accepted": 0}, {"atoms": "Si6–O5", "group": "O(P)", "length_ang": 1.685, "bond_order": 0.61, "charge": -0.97, "hydrogen_bonds_accepted": 0, "angle_from_the_leaving_atom": 115}, {"atoms": "Si6–O7", "group": "OH", "length_ang": 1.647, "bond_order": 0.76, "charge": -0.91, "hydrogen_bonds_accepted": 0, "angle_from_the_leaving_atom": 128}, {"atoms": "Si6–O8", "group": "OH", "length_ang": 1.696, "bond_order": 0.62, "charge": -0.88, "hydrogen_bonds_accepted": 1, "angle_from_the_leaving_atom": 97}, {"atoms": "Si6–F11", "group": "F", "length_ang": 2.164, "bond_order": 0.23, "charge": -0.61, "hydrogen_bonds_accepted": 1, "angle_from_the_leaving_atom": 83}], "other_changing_bonds": [{"atoms": "F11–H25", "length_ang": 1.26, "bond_order": 0.3}, {"atoms": "O12–H25", "length_ang": 1.107, "bond_order": 0.52}]}, {"from": "the reactants' complex", "to": "an adduct", "point": "saddle 4", "what": "Between the two ends of its descents, Si6–F11 forms, H15 moves from O12 to O3, H25 moves from F11 to O12, H28 moves from O14 to O8 and H29 moves from O1 to O14.", "unstable_mode_per_cm": "170i", "that_mode_mostly_changes": ["Si6–F11", "F11–H25"], "free_energy_at_25_C_kJ_per_mol": {"ωB97M-V": 37.2, "PBE0-D3(BJ)": 32.1, "r²SCAN-D4": 22.2, "LC-ωPBE-D3(BJ)": 36.4, "ωB97M-V in C-PCM": 55.6}, "energy_without_thermal_terms_by_ωB97M-V_kJ_per_mol": -29.0, "centre": "Si6", "centre's_charge": 1.88, "centre's_neighbours": [{"atoms": "Si6–N9", "group": "NH(Si), which leaves", "length_ang": 1.704, "bond_order": 0.79, "charge": -1.19, "hydrogen_bonds_accepted": 0}, {"atoms": "Si6–O5", "group": "O(P)", "length_ang": 1.658, "bond_order": 0.65, "charge": -0.98, "hydrogen_bonds_accepted": 0, "angle_from_the_leaving_atom": 118}, {"atoms": "Si6–O7", "group": "OH", "length_ang": 1.647, "bond_order": 0.75, "charge": -0.91, "hydrogen_bonds_accepted": 0, "angle_from_the_leaving_atom": 122}, {"atoms": "Si6–O8", "group": "OH", "length_ang": 1.705, "bond_order": 0.62, "charge": -0.87, "hydrogen_bonds_accepted": 1, "angle_from_the_leaving_atom": 102}, {"atoms": "Si6–F11", "group": "F", "length_ang": 2.196, "bond_order": 0.2, "charge": -0.61, "hydrogen_bonds_accepted": 1, "angle_from_the_leaving_atom": 81}], "other_changing_bonds": [{"atoms": "O1–H29", "length_ang": 1.488, "bond_order": 0.22}, {"atoms": "O3–H15", "length_ang": 1.465, "bond_order": 0.22}, {"atoms": "O8–H28", "length_ang": 1.545, "bond_order": 0.18}, {"atoms": "F11–H25", "length_ang": 1.31, "bond_order": 0.27}, {"atoms": "O12–H15", "length_ang": 1.051, "bond_order": 0.6}, {"atoms": "O12–H25", "length_ang": 1.083, "bond_order": 0.56}, {"atoms": "O14–H28", "length_ang": 1.029, "bond_order": 0.65}, {"atoms": "O14–H29", "length_ang": 1.05, "bond_order": 0.61}]}], "net_reaction": {"about": "That bond's reaction with the neutral reagent, between separate molecules in the continuum with no explicit water, each at 1 mol/L but for water, which is pure. Against eight measured equilibria, ωB97M-V's net reactions are 28 kJ/mol (109%) too favourable for the four in which HF replaces a borate's OH, and 6 (47%) off on average for the rest. Against the NBS tables (Wagman et al., J. Phys. Chem. Ref. Data 11, Suppl. 2, 1982), ωB97M-V in SMD hydrates a lone HF 14 kJ/mol (43%) too weakly, and a water 4 kJ/mol (16%) too strongly, which by itself makes the side with HF too high.", "smiles": "F + O=P(O)(O)O[Si](O)(O)N[SiH3] >> N[SiH3] + O=P(O)(O)O[Si](O)(O)F", "free_energy_at_25_C_kJ_per_mol": {"ωB97M-V": -62.4, "PBE0-D3(BJ)": -58.3, "r²SCAN-D4": -68.1, "LC-ωPBE-D3(BJ)": -56.4, "CCSD(T)": -63.2, "ωB97M-V in C-PCM": -62.5}, "energy_without_thermal_terms_by_ωB97M-V_kJ_per_mol": -48.9}, "other_saddles_or_held_points": {"about": "These are the structures' own B3LYP-D4 energies, with no thermal terms, above the reactants' complex. None is on the paths above.", "list": [{"between": ["intermediate 1", "an adduct"], "is_a_saddle": true, "energy_kJ_per_mol": 23.8, "changing_bonds_ang": ["N–H 1.35", "O–H 1.19"]}, {"between": ["intermediate 1", "an adduct"], "is_a_saddle": true, "energy_kJ_per_mol": 37.4, "changing_bonds_ang": ["O–H 1.18", "O–H 1.08", "N–H 1.35", "O–H 1.38"]}]}, "starts_in_the_search": 9429, "series": ["Si(OH)₂R–NHSiH₃, in which what changes is the group R on the centre", "Si(OPO(OH)₂)(OH)₂–NHSiH₃ with each etchant"], "structures_ang": {"the separate cluster": ["O -1.229 -2.379 0.938", "P -1.022 -1.959 -0.573", "O -1.813 -2.811 -1.470", "O 0.541 -1.938 -0.850", "O -1.355 -0.430 -0.660", "Si -0.827 0.918 0.184", "O -0.561 0.235 1.651", "O -2.023 2.013 0.113", "N 0.556 1.636 -0.457", "Si 2.231 1.179 -0.323", "H -0.925 -1.688 1.571", "H 0.982 -2.806 -0.837", "H -0.129 0.725 2.366", "H -2.939 1.748 0.288", "H 0.372 2.398 -1.115", "H 2.731 0.523 -1.558", "H 3.053 2.390 -0.082", "H 2.358 0.244 0.815"], "the reactants' complex": ["O 2.310 1.799 -0.404", "P 1.476 0.979 0.516", "O 0.086 1.591 0.873", "O 2.196 0.738 1.876", "O 1.212 -0.442 -0.109", "Si -0.009 -1.532 -0.387", "O 0.836 -2.756 -1.064", "O -1.132 -0.842 -1.328", "N -0.797 -2.026 1.050", "Si -2.413 -1.567 1.543", "F -0.447 1.050 -3.004", "O 1.873 1.463 -2.923", "O 0.943 -1.006 3.298", "O -1.306 2.593 -1.004", "H -0.467 2.009 0.104", "H 1.723 0.076 2.500", "H 0.363 -3.562 -1.320", "H -0.874 -0.166 -2.007", "H -0.501 -2.944 1.394", "H -2.597 -2.020 2.943", "H -2.534 -0.095 1.464", "H -3.470 -2.182 0.700", "H 0.753 1.271 -2.989", "H 2.096 1.630 -1.942", "H 2.090 2.274 -3.414", "H 0.387 -0.604 3.984", "H 0.314 -1.360 2.632", "H -1.079 3.523 -1.164", "H -1.035 2.108 -1.821"], "saddle 1": ["O -1.002 -0.316 2.977", "P -1.447 -0.330 1.564", "O -2.012 -1.728 1.165", "O -2.500 0.772 1.215", "O -0.251 -0.075 0.561", "Si 0.605 1.062 -0.252", "O 0.597 2.585 0.307", "O 0.754 0.723 -1.821", "N 2.267 0.584 0.356", "Si 3.013 -0.940 -0.329", "F -1.620 1.824 -0.798", "O 1.739 0.245 3.092", "O -1.730 0.111 -2.710", "O -2.654 -2.046 -1.298", "H -2.236 -2.845 -1.656", "H -2.255 1.280 0.341", "H -0.222 3.070 0.106", "H -0.058 0.483 -2.335", "H 2.926 1.368 0.238", "H 4.071 -1.330 0.624", "H 1.933 -1.939 -0.396", "H 3.559 -0.590 -1.651", "H -1.926 0.854 -2.080", "H 2.209 -0.509 3.482", "H 0.784 0.007 3.143", "H -2.117 0.358 -3.564", "H 2.169 0.470 1.405", "H -2.271 -1.848 0.175", "H -2.324 -1.301 -1.861"], "intermediate 1": ["O 0.483 -2.512 0.710", "P 0.964 -1.436 -0.188", "O 1.020 -1.933 -1.671", "O 2.402 -0.965 0.249", "O 0.059 -0.166 -0.222", "Si -0.461 1.227 0.560", "O -1.562 2.137 -0.283", "O 0.014 1.465 2.130", "N -1.990 0.256 1.274", "Si -3.212 -0.399 0.117", "F 0.860 2.145 -0.054", "O 2.074 -0.236 -3.305", "O -1.009 -1.930 2.896", "O 3.103 1.148 -1.157", "H 1.400 -1.271 -2.352", "H -0.443 -2.223 2.139", "H -1.184 2.824 -0.852", "H 0.826 1.984 2.237", "H -2.464 0.897 1.923", "H -2.540 -0.751 -1.146", "H -4.243 0.639 -0.081", "H -3.799 -1.603 0.744", "H 2.392 1.720 -0.794", "H 2.504 0.378 -2.664", "H 1.416 0.301 -3.774", "H -1.643 -0.512 1.887", "H -1.687 -2.617 2.984", "H 2.781 -0.190 -0.271", "H 3.939 1.624 -1.035"], "saddle 2": ["O -1.097 -1.675 -1.307", "P -0.219 -0.550 -1.701", "O -0.560 0.004 -3.117", "O 1.313 -0.898 -1.753", "O -0.361 0.677 -0.719", "Si 0.438 1.658 0.334", "O 1.774 1.037 0.992", "O -0.530 2.592 1.244", "N -0.681 -0.100 2.004", "Si -2.421 0.017 2.051", "F 1.057 2.763 -0.710", "O 0.465 2.340 -3.531", "O -0.042 -3.254 0.710", "O 2.116 -1.652 0.631", "H -0.146 0.914 -3.336", "H 1.709 -1.255 -0.895", "H -0.219 0.100 2.893", "H -0.615 3.521 0.979", "H 1.902 0.058 1.028", "H -2.777 1.136 2.952", "H -3.076 -1.223 2.554", "H -2.944 0.276 0.690", "H -0.525 -2.743 0.019", "H 1.265 2.324 -4.081", "H 0.767 2.633 -2.651", "H -0.316 -0.989 1.659", "H -0.642 -3.298 1.470", "H 2.965 -2.099 0.767", "H 1.399 -2.315 0.824"], "the products' complex": ["O -0.080 -1.043 1.984", "P -0.457 0.187 1.203", "O -1.948 0.083 0.660", "O -0.316 1.515 1.880", "O 0.440 0.237 -0.134", "Si 0.979 -0.677 -1.382", "O -0.219 -1.166 -2.349", "O 1.922 -1.880 -0.875", "N -0.376 3.768 0.406", "Si 0.340 3.470 -1.255", "F 1.848 0.325 -2.286", "O -2.216 -2.132 -0.820", "O 2.447 -1.969 1.707", "O -0.744 -3.489 0.951", "H -2.156 -0.743 0.136", "H 2.213 -1.917 0.085", "H -1.010 -1.587 -1.920", "H -0.466 -2.636 1.370", "H -1.353 4.090 0.365", "H -0.534 2.471 -1.890", "H 1.711 3.000 -1.007", "H 0.302 4.774 -1.944", "H -0.369 2.883 1.009", "H -3.058 -2.522 -1.100", "H -1.767 -2.788 -0.219", "H 3.104 -1.328 2.018", "H 1.567 -1.589 1.958", "H 0.056 -3.826 0.520", "H 0.141 4.488 0.931"], "saddle 3": ["O -0.617 -1.653 2.418", "P 0.447 -1.108 1.413", "O 1.657 -1.978 1.418", "O 0.842 0.355 1.818", "O -0.266 -1.057 0.026", "Si -0.336 -0.167 -1.403", "O -1.408 -0.832 -2.461", "O -1.315 1.126 -0.907", "N 1.051 0.751 -1.763", "Si 1.217 2.475 -1.699", "F 0.873 -1.783 -2.184", "O 2.311 -3.036 -0.785", "O -1.203 1.950 1.629", "O -2.631 -0.090 2.782", "H 2.089 -2.667 0.152", "H 0.090 1.038 1.829", "H -1.079 -1.628 -2.905", "H -2.246 1.079 -1.168", "H 1.874 0.235 -2.067", "H 2.605 2.783 -2.129", "H 1.018 3.025 -0.335", "H 0.277 3.179 -2.609", "H -2.254 0.766 2.468", "H 2.062 -3.976 -0.797", "H 1.638 -2.480 -1.465", "H -1.306 1.799 0.650", "H -1.116 2.906 1.766", "H -1.436 -1.057 2.585", "H -2.838 0.045 3.720"], "saddle 4": ["O -1.449 -1.727 2.038", "P -0.155 -1.583 1.271", "O 0.762 -2.777 1.238", "O 0.691 -0.364 1.849", "O -0.513 -1.206 -0.220", "Si -0.588 0.017 -1.337", "O -0.982 -0.517 -2.845", "O -2.128 0.582 -0.875", "N 0.377 1.397 -1.081", "Si 2.086 1.639 -1.235", "F 1.361 -0.790 -1.948", "O 2.200 -2.727 -0.820", "O -0.819 1.826 2.473", "O -2.819 0.346 1.582", "H 1.622 -2.816 0.053", "H 0.168 0.445 2.090", "H -0.226 -0.881 -3.330", "H -2.534 1.283 -1.405", "H -0.134 2.196 -0.706", "H 2.309 3.044 -0.789", "H 2.594 1.548 -2.626", "H 2.914 0.776 -0.359", "H -2.206 1.022 2.003", "H 2.040 -3.515 -1.367", "H 1.826 -1.860 -1.352", "H -0.610 2.599 1.921", "H -0.783 2.143 3.390", "H -2.652 0.466 0.574", "H -2.354 -0.566 1.816"]}, "run_times": ["search by a learned potential (OrbMol-v2) plus a model of solvation (29 atoms): 610 s on 32 vCPUs (AMD EPYC).", "convergence of saddles, with the descents to their ends, by B3LYP-D4 in C-PCM water, in PySCF, 7 runs (29 atoms): 397 to 2,802 s each on 16 vCPUs (AMD EPYC, Intel Xeon).", "relaxation of the lowest candidates by B3LYP-D4 in C-PCM water, in PySCF, 4 runs (29 atoms): 462 to 609 s each on 16 vCPUs (AMD EPYC, Intel Xeon).", "vibrations by B3LYP-D4 in C-PCM water, in PySCF, 7 runs (29 atoms): 717 to 931 s each on 32 vCPUs (AMD EPYC, Intel Xeon).", "def2-TZVPD single points in PySCF, in four functionals in SMD water, and in ωB97M-V also in C-PCM and a vacuum, 10 runs (29 atoms): 561 to 1,146 s each on 8 vCPUs (AMD EPYC).", "search by a learned potential (OrbMol-v2) plus a model of solvation, 4 runs (11 to 18 atoms): 104 to 274 s each on 16 vCPUs (AMD EPYC, Intel Xeon).", "relaxation of the lowest candidates by B3LYP-D4 in C-PCM water, in PySCF (18 atoms): 240 s on 8 vCPUs (AMD EPYC).", "vibrations by B3LYP-D4 in C-PCM water, in PySCF, 2 runs (13 to 18 atoms): 157 to 286 s each on 16 vCPUs (AMD EPYC, Intel Xeon).", "relaxation of the lowest candidates by B3LYP-D4 in C-PCM water, in PySCF, 8 runs (2 to 13 atoms): 12 to 359 s each on 4 vCPUs (AMD EPYC, Intel Xeon).", "vibrations by B3LYP-D4 in C-PCM water, in PySCF, 4 runs (2 to 11 atoms): 7 to 113 s each on 4 vCPUs (AMD EPYC, Intel Xeon).", "def2-TZVPD single points in PySCF, in four functionals in SMD water, and in ωB97M-V also in C-PCM and a vacuum, 6 runs (2 to 18 atoms): 11 to 383 s each on 4 vCPUs (AMD EPYC, Intel Xeon).", "search by a learned potential (OrbMol-v2) plus a model of solvation, 2 runs (2 to 7 atoms): 11 to 22 s each on 4 vCPUs (AMD EPYC)."]}